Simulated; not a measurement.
{"property": "core-level binding energies and their shifts (XPS)", "surface": "bare Cu(111)", "species": "SiH3Cl (chlorosilane), adsorbed whole. Its Si is bonded to 2 Cu of the surface; 2 of its H are each bonded to 1 Cu of the surface.", "structure_from": "r²SCAN+rVV10 in our DFT code relaxed it, after a search with a learned potential. It's the lowest structure found in which the adsorbate stays whole, but the search also met a lower product of a reaction. In that functional it lies at -0.73 eV from the clean slab and the free adsorbate.", "series": ["Core levels after adsorption of the chlorosilanes on bare Cu(111), changing the number of Cl", "Core levels after adsorption of SiH3Cl on the close-packed faces of bare metals, changing the metal", "Core levels after adsorption of SiH3Cl on the metals, nitrides and oxides that meet in selective deposition, changing the surface"], "slab": "The slab was cut from the bulk crystal, with 4 atomic layers. The lowest 2 are held at the bulk's places. Here its cell has 64 Cu, Si, 3 H and Cl in all, on 0.88 nm², which makes 1.14 of the added species per nm².", "definition": "A binding energy is the energy that takes one electron out of that atom's core shell, with the other electrons relaxed and the nuclei held, as in the main line of an X-ray photoelectron spectrum (XPS). It counts from the Fermi level. For a shift from a gas, the clean face's work function is added. A shift is this line less the other, so that a positive one is a higher binding energy. Its initial-state part is the change in the depth of the shell's Kohn–Sham level without a hole, and its final-state part is the rest, which is negative where the hole is better screened. Satellites, multiplets and vibrations are left out.", "method": "Plane-wave PAW DFT in VASP 6.6.1, in r²SCAN, RPBE and PBEsol, all on that one structure, with a cutoff of 450 eV, real-space projectors, Gaussian smearing of 0.15 eV, a shifted 4×4 mesh, and the Coulomb kernel cut off across the vacuum. The PAW files are Cu, Si_GW, H and Cl_GW. Each energy is the difference of two self-consistent total energies, with and without the hole (ΔSCF). The hole is spherical and has no spin, and the rest of the core is frozen. The runs have no spin. The electron goes to the Fermi level. Our own classical correction, for a charge and its mirror image with the calculated dipole, takes out the repulsion of the hole's periodic images. Charges are Bader's, from critic2, and count the hole's own. They're only a rough guide to a shift, since a hole makes its atom's basin swell, and the border between two atoms of one element moves easily. So a species' gain of Bader electrons overstates what the hole draws from the slab, most of all where its atom is bonded to the surface. A bond here is a distance within about 0.4 Å of the sum of two covalent radii.", "scale": "The calculation gives only differences, so each functional is made to match one measured line of each element, which no shift depends on: Si 2p3/2 at 107.1 eV in SiH4 gas (our estimate from the 107.3 eV that Ozaki et al., 2016 give for Si 2p, which we take for the doublet's centre); Cl 2p3/2 at 207.39 eV in HCl gas (as given by Beach, 1985); Cu 2p3/2 at 932.7 eV from the Fermi level in copper (as given by the X-Ray Data Booklet).", "known_errors": "Our lab check was on faces of metals, clean and with atoms or small molecules. r²SCAN missed 19 measured shifts of the substrate's own top atoms by 0.07 eV on average, or 20% of their mean size (RPBE by 0.06 eV and PBEsol by 0.06 eV), and by 0.1 at most, and had the right sign in 15 of the 15 of 0.2 eV or more. It missed 34 binding energies by 0.20 eV on average, or 0.05% (RPBE by 0.26 eV and PBEsol by 0.27 eV), and by 0.7 at most. In a change of those from one species or surface to another it missed by 0.29 eV, or 23% of the changes' mean size. That met our own marks. It had no case like this one, with such a species on this sort of substrate, so these values' errors may be larger. On the molecules by which we chose the PAW files, r²SCAN's shifts differed on average from those of all-electron PySCF, whose whole core relaxes, by 0.18 eV for Si (7%; 6 molecules; 0.11 eV in the final-state part alone), 0.09 eV for Cl (3%; 7 molecules; 0.03 eV in the final-state part alone) and 0.09 eV for Cu (16%; 3 molecules; 0.10 eV in the final-state part alone). In tests on Al, Cu or Ru, a line moved by 0.02 eV on average and 0.07 at most with the holes twice as far apart, at the same coverage (6 holes, in PBEsol); by 0.01 eV on average and 0.02 at most with a finer k-mesh (6 holes, in PBEsol); by 0.04 eV on average and 0.14 at most with a cutoff of 600 eV and exact projectors (6 holes, in r²SCAN). At the top of a tall species the holes' distance moved one by 0.11 eV. No thicker slab of a metal was tested. No shift of a surface species from a free molecule was checked against measurements, and such a one also has the error of the face's vacuum level. The lines are for this coverage, and include the field of the species in the other cells. In three PBEsol tests outside metals, a quarter of the coverage moved a line by 0.14 to 0.37 eV, or 14 to 27% of the species' change to the vacuum level. A line also depends on its structure: bonds 0.02 Å shorter moved one molecule's Hf 4f by 0.22 eV.", "substrate": {"about": "Its own lines are of a hole in a supercell of 64 atoms of the bulk crystal, at the slab's calculated lattice. The scales' crystals have lattices of their own, so even a pure metal's line can differ a little from the one that sets its scale.", "binding_energy_eV": {"Cu 2p3/2": {"r²SCAN": 932.8, "RPBE": 932.81, "PBEsol": 932.81}}, "clean_face's_work_function_eV": {"r²SCAN": 4.85, "RPBE": 4.61, "PBEsol": 4.92}, "work_function_with_the_species_in_r²SCAN_eV": 4.7}, "lines": [{"line": "Si 2p3/2", "atom": "Si1", "which_is": "Si in SiH3Cl, bonded to 3 H and Cl, and to 2 Cu of the surface", "atoms_like_it_with_itself": 1, "bond_lengths_ang": {"H": [1.48, 1.7, 1.7], "Cl": [2.11], "surface Cu": [2.3, 2.31]}, "height_over_the_clean_face's_outermost_heavy_atom_ang": 2.0, "binding_energy_eV": {"r²SCAN": 100.8, "RPBE": 100.78, "PBEsol": 100.77}, "shifts": [{"from": "free SiH3Cl's Si bonded to 3 H and Cl", "eV": {"r²SCAN": -2.4, "RPBE": -2.58, "PBEsol": -2.3}, "initial-state_part_in_r²SCAN_eV": 1.09, "final-state_part_in_r²SCAN_eV": -3.49}], "in_r²SCAN": {"bader_charge_without_and_with_the_hole_e": [2.13, 1.01], "species'_gain_of_bader_electrons_with_the_hole": 1.05, "correction_for_the_hole's_images_already_included_eV": -0.01}}, {"line": "Cl 2p3/2", "atom": "Cl2", "which_is": "Cl in SiH3Cl, bonded to Si", "atoms_like_it_with_itself": 1, "bond_lengths_ang": {"Si": [2.11]}, "height_over_the_clean_face's_outermost_heavy_atom_ang": 2.8, "binding_energy_eV": {"r²SCAN": 199.14, "RPBE": 199.14, "PBEsol": 199.1}, "shifts": [{"from": "free SiH3Cl's Cl bonded to Si", "eV": {"r²SCAN": -2.27, "RPBE": -2.47, "PBEsol": -2.26}, "initial-state_part_in_r²SCAN_eV": 0.6, "final-state_part_in_r²SCAN_eV": -2.87}], "in_r²SCAN": {"bader_charge_without_and_with_the_hole_e": [-0.74, -0.08], "species'_gain_of_bader_electrons_with_the_hole": 0.62, "correction_for_the_hole's_images_already_included_eV": -0.05}}, {"line": "Cu 2p3/2", "atom": "Cu3", "which_is": "surface Cu bonded to H and 9 Cu, and to Si of the species", "atoms_like_it_with_itself": 2, "bond_lengths_ang": {"H": [1.61], "Cu": "2.49 to 2.60", "species Si": [2.3]}, "height_over_the_clean_face's_outermost_heavy_atom_ang": 0.1, "binding_energy_eV": {"r²SCAN": 933.42, "RPBE": 933.42, "PBEsol": 933.43}, "shifts": [{"from": "the substrate's own line", "eV": {"r²SCAN": 0.62, "RPBE": 0.61, "PBEsol": 0.62}, "initial-state_part_in_r²SCAN_eV": 0.87, "final-state_part_in_r²SCAN_eV": -0.25}], "in_r²SCAN": {"bader_charge_without_and_with_the_hole_e": [-0.03, 0.49], "correction_for_the_hole's_images_already_included_eV": 0.0}}], "agreement_of_the_functionals": {"shifts_whose_sign_they_agree_on": 3, "shifts_whose_sign_they_disagree_on": 0, "their_mean_span": "0.17 eV, or 10% of the shifts' mean size"}, "clean_face's_top_atoms'_binding_energies_in_r²SCAN_eV": ["Cu bonded to 9 Cu, 0.0 Å deep: 932.48", "Cu bonded to 12 Cu, 2.0 Å deep: 932.77"], "structure": {"about": "In Å, with z along the outward normal. The atoms with lines are numbered, and the rest of the species and the slab's nearest atoms follow.", "cell_ang": [[10.07, 0.0, 0.0], [-5.035, 8.721, 0.0], [0.0, 0.0, 20.0]], "atoms": ["Si1 0.00 0.00 0.00", "Cl2 1.67 -0.96 0.85", "Cu3 -0.74 -1.07 -1.90", "H -0.83 0.48 1.12", "H 0.80 1.46 -0.33", "H -0.86 -1.42 -0.33", "Cu 0.56 1.18 -1.90", "Cu -1.98 -3.24 -1.97", "Cu -1.95 -0.33 -3.98", "Cu -3.26 -1.05 -1.97", "Cu -0.70 -2.50 -3.99", "Cu 0.55 -0.32 -3.95", "Cu 0.56 -3.26 -1.98", "Cu -2.00 1.15 -1.97", "Cu 1.85 -1.07 -1.94", "Cu -3.22 -5.39 -1.97", "Cu -1.94 -7.57 -1.98", "Cu -0.72 3.35 -1.97", "Cu -3.21 -2.50 -3.99", "Cu -0.69 1.85 -3.98"]}, "run_times": ["the ground state of a slab in VASP, in PBEsol and then RPBE and then r²SCAN (69 atoms): 2,031 s on 16 vCPUs (AMD EPYC).", "a core hole of a slab in VASP, in PBEsol and then RPBE and then r²SCAN, 3 runs (69 atoms): 1,252 to 2,157 s each on 16 vCPUs (AMD EPYC)."]}